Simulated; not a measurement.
{"formula": "YAgTe2", "space_group": "P-42_1m", "property": "piezoelectric response", "method": {"name": "r²SCAN+rVV10, from the Berry phases and stresses of strained cells, the Born charges and the vibrations at Γ, at 0 K, with the response to a field in r²SCAN", "program": "dft", "known_error": "In our tests of r²SCAN on three crystals like wurtzite, d₃₃ was 2 to 20% from the measured one, and a soft crystal's coefficients, or those whose electrons' and atoms' parts largely cancel, can be much further off."}, "notes": ["The coefficients are the independent ones of one domain, in Voigt's notation, with x along a and y in the plane of a and b. e is for a held strain, and d for a free crystal.", "The values leave out spin–orbit coupling.", "The remaining notes are on the crystal's structure and ground state.", "r²SCAN+rVV10 puts Cu's and Ag's filled d levels too high, so such a compound's gap is typically 0.6 to 1.1 eV too narrow, and can close."], "caution": "The crystal's structure or ground state is in some doubt; see the notes after the results.", "structure": {"cell": {"a": 7.114, "c": 4.633}, "sites": [["Ag", "2a", 0, 0, 0], ["Y", "2c", 0, 0.5, 0.2001], ["Te", "4e", 0.2026, 0.7026, 0.7129]], "relaxed_in": "r²SCAN+rVV10", "starting_structure": "a calculated one from the Materials Project"}, "values": {"largest_longitudinal_e_C_per_m2": 0.28, "largest_longitudinal_d_pC_per_N": 4.0, "largest_shear_d_pC_per_N": 14.3, "size_of_hydrostatic_d_pC_per_N": 0.0, "largest_longitudinal_g_mV_m_per_N": 25.6, "largest_thickness_coupling_k2_percent": 0.6, "largest_shear_thickness_coupling_k2_percent": 2.1, "largest_clamped_film_e31f_C_per_m2": 0.55, "largest_harvesting_figure_GPa": 2.1, "e_C_per_m2": {"e14": -0.09, "e36": -0.55}, "d_pC_per_N": {"d14": -3.2, "d36": -14.3}, "elastic_constants_GPa": {"C11": 69.7, "C12": 34.1, "C13": 38.5, "C33": 64.0, "C44": 27.0, "C66": 38.7}}, "ground_state": {"method": "r²SCAN+rVV10", "program": "dft", "energy_above_hull_meV_per_atom": 2, "magnetic_order": "none"}, "notes_on_the_results": {"notes": ["The longitudinal e is largest in size along (x, y, z) = (0.58, 0.58, 0.58), at −0.28 C/m². Of that, −0.14 comes from the electrons with the atoms held, and −0.14 from the atoms' shifts, to which the vibration at 165 cm⁻¹ (65% Y and 34% Te, by kinetic energy) gives −0.12.", "A plate's most nearly longitudinal thickness vibration has a coupling k² of up to 0.6%, with the plate's normal along (x, y, z) = (0.55, 0.55, 0.63). Along it, the static permittivity with the cell held is 17.1, and the stiffness against stretching is 87 GPa. A shear thickness vibration's k² is up to 2.1%, with the normal along (x, y, z) = (0.67, 0.00, 0.75). Its motion is along (x, y, z) = (0.00, 1.00, 0.00), with an e of 0.32 C/m² in size and a stiffness at zero field of 32.2 GPa. The static permittivity along that normal is 16.9.", "In a film that its substrate holds in the plane, the transverse coefficient e₃₁,f, which is the charge on its faces for a stretch in the plane, is up to 0.55 C/m² in size, with the film's normal along c. With that normal, e₃₁,f is −0.55 C/m² for a stretch along (x, y, z) = (0.71, 0.71, 0.00), against +0.55 for one across that. Of the −0.55, −0.25 comes from the electrons with the atoms held, and −0.30 from the atoms' shifts, to which the vibration at 154 cm⁻¹ (85% Te and 14% Y, by kinetic energy) gives −0.17. The harvesting figure e₃₁,f²/ε is up to 2.1 GPa, with the normal along c, where the film's relative permittivity is 16.2.", "In size, the largest longitudinal d is 4.0 pC/N, along (x, y, z) = (0.58, 0.58, 0.58). The largest voltage coefficient g of a plate with electrodes on its faces, which is d over the free crystal's permittivity, both along its normal, is 25.6 mV m/N, along (x, y, z) = (0.58, 0.58, 0.58). The largest shear coefficient of any cut is 14.3 pC/N in size, with the field along c, and the shear in the plane normal to the field. The crystal isn't polar, so an equal pressure on all sides gives no polarisation.", "The remaining notes are on the crystal's structure and ground state.", "Only estimates put some other structures of this formula higher, so one may still be lower. They rest on stored DFT results in the DFT code's r²SCAN, shifted by a fit to the scale of the DFT code's r²SCAN+rVV10. Only the shift depends on structures that a learned potential relaxed."]}, "run_times": {"this_property": ["r²SCAN+rVV10 finite-difference Γ-point phonons with their ground state (8 atoms, 90 k-points): 28 s on 16 vCPUs (AMD EPYC).", "r²SCAN DFPT permittivity and Born charges with their ground state (8 atoms, 90 k-points, further k-points of its own for the field's response): 39 s on 16 vCPUs (AMD EPYC).", "r²SCAN+rVV10 single point with Berry-phase polarisation, 5 runs (8 atoms, 175 k-points): 49 to 83 s each on 4 vCPUs (AMD EPYC), summing to 5.7 min.", "Together these used 41 vCPU-minutes."]}}